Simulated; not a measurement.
{"formula": "RuPS", "space_group": "P2_1", "property": "orbital make-up of the electronic states", "method": {"name": "r²SCAN, with Löwdin's projections of the states", "program": "our DFT code", "known_error": "In our tests on 61 crystals, our DFT code and VASP agreed within 0.05 eV on a centre and 1 point on a share nine times in ten, but another choice of orbitals often changes a share by 10 to 60% of itself, and typically moves a centre by 0.1 eV, or by 0.3 for an early metal's d and 0.7 for a metal's p."}, "notes": ["Our DFT code projects the states on free atoms' orbitals, made orthogonal by Löwdin's method, and our own script averages over energy, so counts and shares are approximate.", "A shell's centre is the mean energy of the middle 80% of its filled states, over all its element's atoms, and its marks are the means around their 10% and 90% points. Its count includes its share of the bonds, so a formally empty shell has one too.", "Energies are from the valence-band top, and states are counted down to −12 eV, or −17 for P 3p and S 3p. A shell may have gaps between its marks, so its centre is a mean and needn't be a level. Weight in a distant band can pull a mark far out, and the centre too.", "The shares of the highest filled and the lowest empty state are means over any states that are degenerate with them. Those within 0.3 eV can differ, since a flatter band nearby can outweigh that state.", "The rest of the states lies in shells that aren't named, such as most elements' outer s, or in no orbital, as between the atoms. Most metals' empty p shells aren't projected on, so their neighbours' counts and shares take in part of that weight.", "The remaining notes are on the crystal's structure and ground state.", "The gap in r²SCAN is typically 20 to 30% too narrow, by our tests."], "structure": {"cell": {"a": 5.777, "b": 5.774, "c": 5.849, "beta": 111.7}, "sites": [["Ru", "2a", 0.2252, 0, 0.458], ["Ru", "2a", 0.2243, 0.4962, 0.9607], ["P", "2a", 0.1615, 0.1296, 0.0676], ["P", "2a", 0.3427, 0.6228, 0.3833], ["S", "2a", 0.1641, 0.3815, 0.5631], ["S", "2a", 0.3411, 0.8891, 0.8862]], "relaxed_in": "r²SCAN", "starting_structure": "a calculated one from the Alexandria database"}, "values": {"filled_shells": {"Ru 4d": {"electrons_per_atom": 7.2, "centre_eV": -2.56, "lower_mark_eV": -6.0, "upper_mark_eV": -0.7}, "P 3p": {"electrons_per_atom": 3.3, "centre_eV": -3.71, "lower_mark_eV": -7.9, "upper_mark_eV": -1.0}, "S 3p": {"electrons_per_atom": 4.3, "centre_eV": -4.54, "lower_mark_eV": -7.6, "upper_mark_eV": -1.3}}, "shares_within_0.3_eV_of_the_valence_band_top_percent": {"Ru 4d": 66, "S 3p": 15, "P 3p": 14, "the rest": 5}, "shares_within_0.3_eV_of_the_conduction_band_bottom_percent": {"Ru 4d": 60, "S 3p": 22, "P 3p": 11, "the rest": 7}, "shares_of_the_highest_filled_state_percent": {"Ru 4d": 51, "S 3p": 23, "P 3p": 19, "the rest": 7}, "shares_of_the_lowest_empty_state_percent": {"Ru 4d": 56, "S 3p": 24, "P 3p": 15, "the rest": 5}}, "ground_state": {"method": "r²SCAN", "program": "our DFT code", "energy_above_hull_meV_per_atom": 47, "magnetic_order": "none"}, "notes_on_the_results": {"notes": ["The remaining notes are on the crystal's structure and ground state.", "The crystal lies 47 meV per atom above another structure of this formula, one from our own calculations in space group P2_1/c."]}, "run_times": {"this_property": ["Our DFT code, r²SCAN single point with density of states (12 atoms, 5×5×5 k-mesh, 1,100-point k-mesh for the density of states): 43 s on 16 vCPUs (AMD EPYC)."]}}